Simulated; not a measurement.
{"step": "Rh(PF3)* → Rh* + PF3*", "face": "Rh(111)", "about": "Part of a network of reactions for the thermal atomic layer deposition of Rh on itself. The slab was cut from the crystal at rev-vdW-DF2's lattice (a = 3.811 Å), and is 6.6 Å thick, with its lowest 50% of atoms held. In rev-vdW-DF2's tests of this slab with Cl, CO and an adatom, a finer k-mesh than the energies' moved an energy of adsorption by up to 0.01 eV (0.6%), a wider cell (where the site was the same) by 0.04 eV (2.1%), and more held layers by 0.06 eV (3.0%), where the percentages are of those energies' mean size. The clean slab has no moment in rev-vdW-DF2, but r²SCAN+rVV10 has a magnetic state that is 3 meV an atom lower, which isn't used.", "method": "Plane-wave PAW DFT in our DFT code. rev-vdW-DF2 made the structures and vibrations, from starts that learned potentials proposed, and r²SCAN+rVV10, optB88-vdW and RPBE are single points on those structures. optB88-vdW is close kin to rev-vdW-DF2, so their agreement shows little, and RPBE has no dispersion, so it binds large fragments too weakly. A star marks what is adsorbed. Each fragment is alone in its cell on a clean face, where a film that grows is crowded and rough. Energies are electronic, with no zero-point energy unless they say so. The slab is Rh64, with its lowest 32 atoms held, in a cell of 1.01 nm² by 22.5 Å, with a dipole correction. Its k-mesh is 2×2 shifted for structures and 3×3 shifted for energies, which are extrapolated from a Gaussian smearing of 0.2 eV. Each energy had a search for lower electronic states. rev-vdW-DF2's also tested for a magnet, and the other methods have spin only where it found one. Wavenumbers are with the slab held still, so by the reduced mass the stretch of a bond to one of its atoms is too low, by up to about half where that atom is much the lighter. Reactants and products are each at their lowest found, and apart, from runs that aren't among those timed here. Atoms count as bonded within 1.22 times the sum of their covalent radii plus 0.1 Å, and hollows of different stacking aren't told apart.", "search": "The learned potential PET-MAD began 18 scans and 40 guesses with the bonds half made, and refined the lowest, which it also tried at 24 other places. Another learned potential climbed from 32 copies of the lowest tops. DFT tried 3 of the lowest paths, and a lower one may exist. Moves between sites and conformers are taken to be faster than the step. One calculator jumped between all these structures, which is the likely cause of any warning on its trajectory's energy.", "known_errors": ["Against 15 barriers of small molecules on Ru, Rh, Ir and NiAl, derived from measurements (three are those of functionals that match molecular beams, one of them RPBE), the mean absolute error was 0.41 eV (46% of the mean size) in rev-vdW-DF2, 0.50 (55%) in r²SCAN+rVV10, 0.35 (39%) in optB88-vdW and 0.16 (18%) in RPBE. On average rev-vdW-DF2 put the 7 from the gas 0.56 eV (77%) too low, the 5 splittings on the surface 0.29 eV (31%) too low and the 3 recombinations 0.28 eV (22%) too high. In rev-vdW-DF2, 29 differences between them of over 0.2 eV (0.87 on average) were 58% off, and 86% had the right sign. So rev-vdW-DF2 missed our pass mark (0.2 eV and 25%, with differences under 50% off and 85% right in sign). RPBE met it. Trends between faces are barely tested. No measured case had a halogen, a precursor or a large ligand, or was on Mo or a silicide.", "In all 26 whole reactions that were checked against tabulated enthalpies (of metal halides, carbonyls and RuO₄), all four methods put the way from the gaseous precursor to the film too far uphill, by a mean 1.6 to 1.9 eV a molecule (47% to 57% of the mean size). Their spread doesn't show this error, and how it's shared among the steps is unknown.", "A random 162 steps were searched again on PET-MAD alone, about three times as hard and from another seed. In rev-vdW-DF2 its top was over 0.1 eV lower (about 14% of a typical barrier) in 24, and that much higher in 11. Only 10 of the lower ones were converged saddles that lead to the products, and those were at most 0.5 eV lower.", "As a test of the program alone, VASP made r²SCAN+rVV10 single points on the same structures for 1099 steps of smaller fragments without spin. Its barriers differed from our DFT code's by a mean 0.004 eV (0.6% of their mean size), and by at most 0.03."], "outcome": "The top is a saddle that was converged on DFT's forces, with a negative curvature along its mode. DFT relaxations from its two sides gave the structures before and after it. Those could stop at 0.05 eV/Å, so either may be a shelf and no true minimum.", "top_above_the_reactants_eV": {"rev-vdW-DF2": 0.14, "r²SCAN+rVV10": 0.08, "optB88-vdW": 0.15, "RPBE": 0.32, "range": "0.24 eV, 139% of their mean size (0.07 eV without RPBE)"}, "reaction_energy_eV": {"rev-vdW-DF2": -0.08, "r²SCAN+rVV10": -0.14, "optB88-vdW": -0.06, "RPBE": 0.07, "range": "0.21 eV, of values near zero (0.08 eV without RPBE)", "signs": "differ, but only by RPBE's"}, "rates": {"about": "By transition-state theory, at kT/h over the highest in free energy of the top and the two sides, with no tunnelling, diffusion or count of equivalent paths. Where two fragments meet, a constant is per site, and is to be multiplied by both coverages. The adsorbate's atoms vibrate harmonically on a rigid slab, with imaginary modes and those under 50 cm⁻¹ raised to that, which understates the entropy of what is loosely bound.", "°C": [200, 300, 400], "forward": {"rev-vdW-DF2_zero_point_change_to_the_top_eV": -0.01, "rev-vdW-DF2_prefactor_over_the_top_at_300_°C_per_s": "2.0e+12", "log10_rate_constant_per_s": {"rev-vdW-DF2": [10.9, 11.2, 11.3], "r²SCAN+rVV10": [11.6, 11.7, 11.8], "optB88-vdW": [10.8, 11.1, 11.2], "RPBE": [9.0, 9.6, 10.0], "range": [2.6, 2.1, 1.8], "range_without_RPBE": [0.8, 0.6, 0.6]}}, "backward": {"rev-vdW-DF2_zero_point_change_to_the_top_eV": -0.02, "rev-vdW-DF2_prefactor_over_the_top_at_300_°C_per_s": "2.8e+12", "log10_rate_constant_per_s": {"rev-vdW-DF2": [10.2, 10.6, 10.9], "r²SCAN+rVV10": [10.2, 10.6, 10.9], "optB88-vdW": [10.3, 10.7, 11.0], "RPBE": [10.0, 10.4, 10.8], "range": [0.3, 0.3, 0.2], "range_without_RPBE": [0.1, 0.1, 0.1]}}}, "in_rev-vdW-DF2": {"apart": {"Rh(PF3)*": "Rh to 3 Rh", "Rh*": "Rh to 3 Rh", "PF3*": "P to 1 Rh"}, "along_the_path": {"before": {"eV_against_the_top_on_the_structures_mesh": -0.1, "parting_Rh1–P3_Å": 2.36, "bonded": "Rh to 3 Rh; P to 1 Rh"}, "top": {"eV_against_the_top_on_the_structures_mesh": 0.0, "parting_Rh1–P3_Å": 2.81, "bonded": "Rh to 4 Rh; P to 1 Rh"}, "after": {"eV_against_the_top_on_the_structures_mesh": -0.17, "parting_Rh1–P3_Å": 3.45, "bonded": "Rh to 3 Rh; P to 1 Rh"}}, "at_the_top": {"bonds_to_the_slab_Å": {"Rh1–Rh(s)": [2.42, 2.42, 2.84, 2.98], "P3–Rh(s)": [2.15]}, "own_bonds_Å": {"Rh1–P3": 2.81, "F2–P3": 1.59, "P3–F4": 1.59, "P3–F5": 1.59}, "bader_charge_e": 0.04, "bader_charges_e": {"Rh1": 0.06, "F2": -0.8, "P3": 2.38, "F4": -0.8, "F5": -0.8}, "work_function_eV": {"clean": 5.43, "with_it": 5.3}, "d_band_centre_of_the_bonded_atoms_when_clean_eV": -1.77, "largest_move_of_a_slab_atom_Å": 0.3, "wavenumbers_cm-1": "76i 28 39 46 107 151 182 183 205 304 359 489 765 788 790", "structure_Å": "Rh1 0.00 0.00 1.93; F2 -3.73 -2.10 2.93; P3 -2.41 -1.36 2.43; F4 -1.42 -2.19 3.37; F5 -2.61 -0.08 3.36; Rh(s) 0.60 -1.33 0.00; Rh(s) -0.86 1.18 0.00; Rh(s) 1.85 1.07 0.05; Rh(s) -2.16 -1.24 0.30"}}, "run_times": ["a search for a fragment's poses with the learned potential PET-MAD (69 atoms): 577 s on 16 vCPUs (AMD EPYC).", "a search for a step's saddles with the learned potential PET-MAD (69 atoms): 1,365 s on 16 vCPUs (AMD EPYC).", "rev-vdW-DF2 search for a saddle and its ends in our DFT code, with the learned potential PET-MAD choosing the steps, 5 runs (69 atoms): 161 to 2,249 s each on 16 vCPUs (AMD EPYC).", "rev-vdW-DF2 relaxation of a slab in our DFT code (64 atoms): 27 s on 16 vCPUs (AMD EPYC).", "rev-vdW-DF2 single point on a slab in our DFT code, with a search for lower electronic states, 3 runs (64 to 69 atoms): 21 to 370 s each on 16 vCPUs (AMD EPYC).", "r²SCAN+rVV10 single point on a slab in our DFT code, with a search for lower electronic states, 2 runs (64 to 69 atoms): 103 to 178 s each on 16 vCPUs (AMD EPYC).", "optB88-vdW single point on a slab in our DFT code, with a search for lower electronic states, 2 runs (64 to 69 atoms): 43 to 67 s each on 16 vCPUs (AMD EPYC, Intel Xeon).", "RPBE single point on a slab in our DFT code, with a search for lower electronic states, 2 runs (64 to 69 atoms): 26 to 51 s each on 16 vCPUs (AMD EPYC).", "searches for saddles and their ends with a learned potential, and not DFT (69 atoms): 7 s on one shared H100.", "rev-vdW-DF2 force constants of an adsorbate by finite differences in our DFT code (69 atoms): 425 s on 16 vCPUs (AMD EPYC)."]}